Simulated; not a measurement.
{"material": "amorphous Y₀.₆Ge₀.₄O₁.₇ on 4H-SiC", "family": "amorphous insulators on GaN and silicon carbide", "design": {"channel": "4H-SiC", "host": "Y", "guest": "Ge", "share": 0.4, "nitrogen": 0}, "what": "one cell of amorphous Y₀.₆Ge₀.₄O₁.₇", "formula": "Y24Ge16O68", "method": "Quenched from the melt with the learned potential PET-MAD, which also gave the vibrations, and relaxed with its cell in r²SCAN (our DFT code). The gap with vibrations is from one snapshot, so its difference from the gap at rest is noisy. A gap is at Γ. It passes over one filled level for every 20 anions, and up to as many empty ones that are spread over fewer than ten atoms. The optical permittivity is from r²SCAN in VASP.", "check_against_measurements": {"summary": "Barriers for holes were compared with 18 photoemission values from three groups, mostly of simple oxides on GaN. A change of insulator within one group's values was 0.63 eV off, against 1.03 eV for predicting no change, but among the metal oxides alone it was hardly better than predicting no change. Barriers for electrons failed the same check (1.6 eV off, no better than no change), and oxynitrides, the interface's own dipole and the other properties are unchecked.", "properties": {"barrier for holes": {"bar": "missed, with an error in a change of 0.63 eV, where 0.5 was allowed and predicting no change gives 1.03", "least_change_taken_as_resolved": "0.65 eV"}}, "failed": {"barrier for electrons": "an error in a change of 1.63 eV, against a bar of 0.50 and 1.60 for predicting no change"}}, "known_limit": "Against 12 measured cases on GaN and SiC, ten of this method's conduction edges were within about 0.8 eV, as often high as low. MgO's was about 3 eV too low, and that of an oxide of Al and Ti 1.5 eV too high. So a change in the barrier for electrons between insulators was no better than predicting none.", "caveats": ["By our own rule, a cell is partly crystallised if its cations' strongest Bragg peak is over half a perfect crystal's. Glassy ones have 0.15 to 0.4 of it, and some lie between.", "The hybrid's gaps of these glasses can miss those of real films by about 2 eV either way. Silica's is 9.9 eV against a measured 8.9 (Afanas'ev and Stesmans, 2000), and MgO's barriers on GaN are 2.3 eV for holes and 0.1 for electrons, against a measured 1.2 and 2.8 (Supardan and colleagues, 2019)."], "quench_ps": 14.4, "partly_crystallised": false, "density_g_cm3": 4.744, "optical_permittivity_zz": 3.389, "gap_ev": {"r2scan": 4.1, "hse06": 5.195, "dielectric_dependent_pbe0": 6.377, "dielectric_dependent_pbe0_with_vibrations": 5.926}, "cations": {"Ge": {"anions_around": 4.125, "median_bond_angstrom": 1.766}, "Y": {"anions_around": 6.542, "median_bond_angstrom": 2.327}}, "largest_force_left_ev_angstrom": 0.05, "structure_from_learned_potential": {"lattice_angstrom": [[11.543, 0.0, 0.0], [0.0, 11.543, 0.0], [0.0, 0.0, 11.543]], "sites_fractional": [["O", 0.8058, 0.7367, 0.0983], ["Ge", 0.4796, 0.1731, 0.0386], ["O", 0.088, 0.6403, 0.0888], ["O", 0.2212, 0.9971, 0.7598], ["Y", 0.8902, 0.0962, 0.1281], ["Ge", 0.4585, 0.2405, 0.5184], ["O", 0.5749, 0.4879, 0.0715], ["O", 0.0974, 0.8579, 0.474], ["Ge", 0.8289, 0.8685, 0.014], ["O", 0.8107, 0.027, 0.8589], ["O", 0.749, 0.2532, 0.7646], ["Y", 0.7281, 0.3661, 0.0643], ["Y", 0.6358, 0.8871, 0.8048], ["O", 0.0222, 0.0089, 0.2688], ["O", 0.877, 0.3037, 0.5096], ["O", 0.8787, 0.9934, 0.4752], ["Y", 0.5869, 0.9142, 0.1746], ["Y", 0.0576, 0.6678, 0.4407], ["O", 0.4255, 0.2053, 0.3718], ["O", 0.4275, 0.862, 0.7684], ["O", 0.0963, 0.2867, 0.3444], ["O", 0.6879, 0.364, 0.2548], ["O", 0.6708, 0.4952, 0.4758], ["O", 0.3991, 0.8794, 0.2447], ["O", 0.9135, 0.3625, 0.1314], ["Ge", 0.5391, 0.5934, 0.7423], ["Y", 0.1652, 0.8289, 0.653], ["O", 0.5752, 0.0043, 0.3723], ["O", 0.0162, 0.6874, 0.6256], ["O", 0.1055, 0.0918, 0.4508], ["O", 0.3811, 0.2851, 0.0738], ["O", 0.8164, 0.17, 0.2788], ["O", 0.9919, 0.0999, 0.6996], ["Y", 0.7169, 0.9019, 0.478], ["Y", 0.8541, 0.7156, 0.7076], ["Y", 0.216, 0.0446, 0.0589], ["O", 0.0067, 0.4042, 0.8617], ["O", 0.2242, 0.8703, 0.0116], ["O", 0.3838, 0.2615, 0.7865], ["O", 0.7861, 0.7956, 0.8907], ["Y", 0.4051, 0.0754, 0.7678], ["O", 0.7256, 0.8515, 0.2936], ["Ge", 0.4455, 0.8094, 0.6222], ["Y", 0.1294, 0.5643, 0.7281], ["O", 0.4431, 0.6651, 0.3727], ["O", 0.2566, 0.1022, 0.2548], ["O", 0.3875, 0.0704, 0.9727], ["O", 0.7853, 0.7181, 0.5176], ["Y", 0.0646, 0.3387, 0.0307], ["Ge", 0.1933, 0.5812, 0.1743], ["O", 0.4099, 0.4389, 0.3243], ["Y", 0.3859, 0.0081, 0.3982], ["Y", 0.0506, 0.2604, 0.5443], ["Ge", 0.7842, 0.5871, 0.4442], ["O", 0.4533, 0.6528, 0.6267], ["O", 0.9544, 0.7661, 0.3111], ["Y", 0.5727, 0.5182, 0.2708], ["Y", 0.0718, 0.7698, 0.952], ["O", 0.5549, 0.7073, 0.1755], ["Ge", 0.0107, 0.9659, 0.4182], ["O", 0.1184, 0.1544, 0.9241], ["O", 0.5794, 0.2585, 0.9569], ["Y", 0.6339, 0.1851, 0.3239], ["Y", 0.7284, 0.3654, 0.6215], ["O", 0.1656, 0.4139, 0.6027], ["O", 0.9691, 0.9194, 0.0323], ["O", 0.7784, 0.5095, 0.9489], ["Y", 0.4477, 0.4078, 0.9097], ["Ge", 0.7129, 0.1578, 0.8711], ["O", 0.59, 0.071, 0.828], ["O", 0.378, 0.3609, 0.5696], ["Ge", 0.822, 0.7446, 0.2503], ["O", 0.1934, 0.5845, 0.3272], ["O", 0.4113, 0.1092, 0.5781], ["O", 0.2067, 0.7212, 0.8175], ["Y", 0.3347, 0.5453, 0.474], ["Ge", 0.4162, 0.7286, 0.2394], ["Y", 0.364, 0.7734, 0.9296], ["Ge", 0.2803, 0.3432, 0.6978], ["Ge", 0.1103, 0.1394, 0.2939], ["Ge", 0.1249, 0.111, 0.7809], ["O", 0.2804, 0.4561, 0.8027], ["O", 0.5795, 0.8716, 0.606], ["O", 0.9217, 0.5259, 0.4217], ["O", 0.3256, 0.6589, 0.1349], ["Ge", 0.8999, 0.9823, 0.7441], ["O", 0.6531, 0.6865, 0.7704], ["O", 0.7445, 0.9721, 0.0826], ["Y", 0.8802, 0.3512, 0.3195], ["O", 0.7904, 0.1978, 0.9989], ["O", 0.2193, 0.654, 0.569], ["O", 0.0011, 0.8737, 0.7756], ["O", 0.973, 0.6317, 0.8495], ["Ge", 0.8909, 0.5005, 0.8488], ["O", 0.3381, 0.8723, 0.5395], ["O", 0.792, 0.9058, 0.6692], ["O", 0.4675, 0.6071, 0.8821], ["O", 0.5488, 0.1118, 0.1576], ["Y", 0.3071, 0.3121, 0.2482], ["O", 0.8343, 0.5104, 0.7071], ["O", 0.5622, 0.4461, 0.7412], ["Y", 0.6405, 0.6537, 0.9941], ["O", 0.1802, 0.2199, 0.6895], ["O", 0.7526, 0.6128, 0.2916], ["O", 0.5495, 0.83, 0.9785], ["O", 0.078, 0.1735, 0.1386], ["O", 0.6079, 0.2531, 0.5108], ["O", 0.2013, 0.4332, 0.1327]]}, "structure_after_r2scan": {"lattice_angstrom": [[11.547, -0.078, -0.067], [-0.078, 11.762, -0.145], [-0.067, -0.145, 11.3]], "sites_fractional": [["O", 0.8088, 0.7356, 0.0961], ["Ge", 0.4775, 0.1747, 0.0406], ["O", 0.0894, 0.6395, 0.0905], ["O", 0.2233, 0.0054, 0.7546], ["Y", 0.8907, 0.0985, 0.1268], ["Ge", 0.4578, 0.2409, 0.5172], ["O", 0.5732, 0.4859, 0.0673], ["O", 0.0944, 0.8632, 0.478], ["Ge", 0.8336, 0.8667, 0.0185], ["O", 0.8209, 0.0324, 0.859], ["O", 0.7508, 0.2577, 0.7688], ["Y", 0.7252, 0.3654, 0.0566], ["Y", 0.6351, 0.8835, 0.8056], ["O", 0.0183, 0.0099, 0.2704], ["O", 0.8746, 0.3103, 0.5091], ["O", 0.876, 0.9932, 0.4777], ["Y", 0.5864, 0.9144, 0.1715], ["Y", 0.0574, 0.6727, 0.4381], ["O", 0.4278, 0.2049, 0.3665], ["O", 0.4245, 0.8594, 0.7684], ["O", 0.107, 0.2847, 0.3473], ["O", 0.6852, 0.3612, 0.2501], ["O", 0.6737, 0.4928, 0.4733], ["O", 0.404, 0.8722, 0.2469], ["O", 0.913, 0.3586, 0.1266], ["Ge", 0.5355, 0.593, 0.7436], ["Y", 0.168, 0.8298, 0.6572], ["O", 0.5783, 0.0068, 0.3731], ["O", 0.0179, 0.688, 0.6261], ["O", 0.1022, 0.0958, 0.4557], ["O", 0.3755, 0.2793, 0.0792], ["O", 0.8191, 0.1745, 0.2798], ["O", 0.9924, 0.0954, 0.6942], ["Y", 0.7151, 0.901, 0.4786], ["Y", 0.8553, 0.7161, 0.7088], ["Y", 0.2143, 0.0466, 0.0552], ["O", 0.0059, 0.4096, 0.8611], ["O", 0.228, 0.873, 0.0146], ["O", 0.3799, 0.2609, 0.7853], ["O", 0.7889, 0.8005, 0.8882], ["Y", 0.4084, 0.0771, 0.7667], ["O", 0.7189, 0.8441, 0.2937], ["Ge", 0.4431, 0.8049, 0.6191], ["Y", 0.1312, 0.5678, 0.7277], ["O", 0.444, 0.6604, 0.3755], ["O", 0.2549, 0.0951, 0.2557], ["O", 0.3871, 0.0711, 0.9693], ["O", 0.7852, 0.7169, 0.5166], ["Y", 0.0647, 0.334, 0.0261], ["Ge", 0.195, 0.5774, 0.1724], ["O", 0.4076, 0.4378, 0.3253], ["Y", 0.3879, 0.0076, 0.3963], ["Y", 0.0484, 0.2685, 0.5412], ["Ge", 0.7857, 0.5859, 0.4435], ["O", 0.4509, 0.6507, 0.6258], ["O", 0.9512, 0.7673, 0.3115], ["Y", 0.5698, 0.5134, 0.2701], ["Y", 0.0748, 0.7704, 0.96], ["O", 0.5553, 0.7012, 0.1732], ["Ge", 0.0095, 0.9699, 0.4226], ["O", 0.1162, 0.1566, 0.9222], ["O", 0.5709, 0.2608, 0.9571], ["Y", 0.6362, 0.1839, 0.3238], ["Y", 0.7277, 0.369, 0.624], ["O", 0.1693, 0.4192, 0.5986], ["O", 0.9738, 0.9194, 0.0355], ["O", 0.78, 0.5128, 0.9516], ["Y", 0.4459, 0.4081, 0.9139], ["Ge", 0.7195, 0.1529, 0.8655], ["O", 0.5961, 0.0677, 0.8232], ["O", 0.376, 0.3584, 0.5671], ["Ge", 0.8179, 0.7417, 0.2519], ["O", 0.1923, 0.5825, 0.3283], ["O", 0.4115, 0.1115, 0.5753], ["O", 0.2074, 0.7219, 0.8219], ["Y", 0.3304, 0.5436, 0.476], ["Ge", 0.4203, 0.7245, 0.2417], ["Y", 0.3655, 0.7735, 0.934], ["Ge", 0.2795, 0.3447, 0.6971], ["Ge", 0.111, 0.1367, 0.2962], ["Ge", 0.1256, 0.1149, 0.7749], ["O", 0.2805, 0.4565, 0.8056], ["O", 0.5792, 0.8638, 0.6056], ["O", 0.9236, 0.529, 0.4196], ["O", 0.3259, 0.6559, 0.1341], ["Ge", 0.9043, 0.9793, 0.7419], ["O", 0.6513, 0.6849, 0.7735], ["O", 0.7493, 0.9689, 0.087], ["Y", 0.8739, 0.3558, 0.3165], ["O", 0.781, 0.194, 0.0038], ["O", 0.2201, 0.6591, 0.57], ["O", 0.005, 0.8748, 0.7758], ["O", 0.9746, 0.6352, 0.852], ["Ge", 0.893, 0.506, 0.8515], ["O", 0.3399, 0.8717, 0.5351], ["O", 0.7921, 0.9018, 0.6704], ["O", 0.4652, 0.6082, 0.885], ["O", 0.5496, 0.1083, 0.1556], ["Y", 0.3006, 0.3103, 0.2532], ["O", 0.8342, 0.5146, 0.707], ["O", 0.5599, 0.4486, 0.7408], ["Y", 0.6407, 0.6518, 0.994], ["O", 0.1715, 0.2296, 0.69], ["O", 0.752, 0.609, 0.2874], ["O", 0.5528, 0.8309, 0.9814], ["O", 0.0786, 0.1733, 0.1403], ["O", 0.6073, 0.255, 0.5135], ["O", 0.2017, 0.4321, 0.1286]]}, "run_times": ["r²SCAN and HSE06 on the channel's crystal in our DFT code (8 atoms): 8 s on 16 vCPUs (Intel Xeon).", "melt, quench and vibrations of the glass with PET-MAD, 6 runs (108 atoms): 858 to 2,234 s each on 4 vCPUs (AMD EPYC, Intel Xeon).", "r²SCAN relaxation of the glass in our DFT code, 6 runs (108 atoms): 226 to 385 s each on 16 vCPUs (AMD EPYC, Intel Xeon).", "levels of the glass in our DFT code, once with HSE06 and twice with dielectric-dependent PBE0, 6 runs (108 atoms): 315 to 548 s each on 16 vCPUs (AMD EPYC).", "melt and quench of the insulator on the channel with PET-MAD, 10 runs (280 atoms): 700 to 2,148 s each on 16 vCPUs (AMD EPYC, Intel Xeon).", "r²SCAN relaxation of the stack in our DFT code, 10 runs (376 atoms): 176 to 709 s each on 16 vCPUs (AMD EPYC, Intel Xeon)."]}